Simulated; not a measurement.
{"material": "amorphous TiO₂ on Ge", "family": "amorphous insulators on silicon, germanium and other cubic channels", "design": {"channel": "Ge", "host": "Ti", "guest": null, "share": 0.2, "nitrogen": 0}, "what": "one periodic stack of amorphous TiO₂ and Ge(001), with two interfaces", "formula": "Ti42Ge88O100", "method": "A stack is periodic, with two abrupt interfaces on Ge(001), and has no native oxide, interlayer, hydrogen or fixed charge. The insulator has just enough extra anions to take the electrons of the faces' cut bonds. The insulator was melted and quenched between the faces by the learned potential PET-MAD, with every mass set to 25 u, under restraints that keep the channel whole, its back bonds free of anions, the anions apart and the film unpolarised. Then r²SCAN relaxed it for up to about eight steps at one k-point, with the channel's inner planes held, and lined up the two sides by the potentials at their atoms. The insulator's edges are medians over 6 cells of the glass alone, which PET-MAD quenched and r²SCAN relaxed. They are from PBE0 with 1/ε∞ of exact exchange, in one snapshot of PET-MAD's zero-point and 300 K vibrations. The channel's edges are HSE06's at r²SCAN's lattice, with the valence edge raised as spin–orbit coupling raises r²SCAN's. The code is our DFT code, but for the channel's lattice and spin–orbit shift and the glass's ε∞, which are VASP's.", "check_against_measurements": {"summary": "This method failed its check, against internal photoemission from one group on 12 channels and photoemission from seven groups on silicon. Between channels, a change in the insulator's conduction edge over the channel's valence edge was 0.68 eV off (root mean square), where 0.5 was allowed and predicting no change gives 0.70. A change of insulator was 0.69 eV off for electrons, against 0.64, and 0.87 for holes, against 0.92. Without silica, both were about twice as far off as predicting no change. Against internal photoemission, the conduction edges of insulators other than silica lay 0.5 eV too low on silicon, on average, and 0.5 eV too high on germanium. Barriers for holes were 0.7 eV too high on average, and Al₂O₃'s and HfO₂'s on silicon 0.9 to 2.3 eV too high. Nine of the alloy channels weren't compared, SiGe among them. The channel's gap, which the barrier for electrons subtracts, is unchecked, as are the density, the permittivity and the bonds.", "properties": {}}, "caveats": ["The potential feels no long-range field, and it sets where the ions near the interface end up, and so the interface's dipole. Melting eight pairs again in r²SCAN moved their mean barriers by up to 0.7 eV, and the standard errors leave that out.", "A stack has a gap if r²SCAN gives it over 0.3 eV at its one k-point. The others are averaged in, and the mean is unsound if they are the majority.", "By our own rule, a cell is partly crystallised if its cations' strongest Bragg peak is over half a perfect crystal's. Glassy ones have 0.15 to 0.4 of it, and some lie between.", "The hybrid's gaps of these glasses can miss those of real films by about 2 eV either way. Silica's is 9.9 eV against a measured 8.9 (Afanas'ev and Stesmans, 2000)."], "this_stack": {"electron_barrier_ev": 1.049, "hole_barrier_ev": 2.993, "r2scan_gap_at_one_k_point_ev": 0.695}, "mean_of_all_stacks": {"electron_barrier_ev": 0.962, "hole_barrier_ev": 3.081, "percent_with_a_gap": 100.0}, "partly_crystallised": false, "strongest_bragg_peak_of_the_cations": 0.302, "mean_atom_of_the_channel_faces": {"bonds_to_insulator_anions": 2.0, "bonds_to_insulator_cations": 0.0, "bonds_along_the_face": 0.0, "share_with_under_four_bonds": 0.0}, "largest_force_left_ev_angstrom": 0.123, "quench_ps": 14.1, "structure_from_learned_potential": {"lattice_angstrom": [[11.361, 0.0, 0.0], [0.0, 11.361, 0.0], [0.0, 0.0, 30.607]], "sites_fractional": [["Ge", 0.0004, 0.9979, 0.4534], ["Ge", 0.1978, 0.2095, 0.4793], ["Ge", 0.013, 0.515, 0.4621], ["Ge", 0.2259, 0.7279, 0.4683], ["Ge", 0.5057, 0.025, 0.4544], ["Ge", 0.7248, 0.2191, 0.4648], ["Ge", 0.5036, 0.4779, 0.4645], ["Ge", 0.7806, 0.7951, 0.4675], ["Ge", 0.1253, 0.3665, 0.4224], ["Ge", 0.3572, 0.1416, 0.4189], ["Ge", 0.1332, 0.8679, 0.4156], ["Ge", 0.374, 0.6172, 0.4233], ["Ge", 0.6277, 0.365, 0.4161], ["Ge", 0.8695, 0.1268, 0.415], ["Ge", 0.6255, 0.8759, 0.4179], ["Ge", 0.8699, 0.6331, 0.4206], ["Ge", 0.9997, 0.2521, 0.3722], ["Ge", 0.2521, 0.0015, 0.3717], ["Ge", 0.9988, 0.7482, 0.3716], ["Ge", 0.2502, 0.4952, 0.3743], ["Ge", 0.4948, 0.2509, 0.3708], ["Ge", 0.7476, 0.9985, 0.3702], ["Ge", 0.4975, 0.7451, 0.3745], ["Ge", 0.7504, 0.5012, 0.3734], ["Ge", 0.125, 0.125, 0.3248], ["Ge", 0.375, 0.375, 0.3248], ["Ge", 0.125, 0.625, 0.3248], ["Ge", 0.375, 0.875, 0.3248], ["Ge", 0.625, 0.125, 0.3248], ["Ge", 0.875, 0.375, 0.3248], ["Ge", 0.625, 0.625, 0.3248], ["Ge", 0.875, 0.875, 0.3248], ["Ge", 0.0, 0.0, 0.2784], ["Ge", 0.25, 0.25, 0.2784], ["Ge", 0.0, 0.5, 0.2784], ["Ge", 0.25, 0.75, 0.2784], ["Ge", 0.5, 0.0, 0.2784], ["Ge", 0.75, 0.25, 0.2784], ["Ge", 0.5, 0.5, 0.2784], ["Ge", 0.75, 0.75, 0.2784], ["Ge", 0.125, 0.375, 0.232], ["Ge", 0.375, 0.125, 0.232], ["Ge", 0.125, 0.875, 0.232], ["Ge", 0.375, 0.625, 0.232], ["Ge", 0.625, 0.375, 0.232], ["Ge", 0.875, 0.125, 0.232], ["Ge", 0.625, 0.875, 0.232], ["Ge", 0.875, 0.625, 0.232], ["Ge", 0.0, 0.25, 0.1856], ["Ge", 0.25, 0.0, 0.1856], ["Ge", 0.0, 0.75, 0.1856], ["Ge", 0.25, 0.5, 0.1856], ["Ge", 0.5, 0.25, 0.1856], ["Ge", 0.75, 0.0, 0.1856], ["Ge", 0.5, 0.75, 0.1856], ["Ge", 0.75, 0.5, 0.1856], ["Ge", 0.125, 0.125, 0.1392], ["Ge", 0.375, 0.375, 0.1392], ["Ge", 0.125, 0.625, 0.1392], ["Ge", 0.375, 0.875, 0.1392], ["Ge", 0.625, 0.125, 0.1392], ["Ge", 0.875, 0.375, 0.1392], ["Ge", 0.625, 0.625, 0.1392], ["Ge", 0.875, 0.875, 0.1392], ["Ge", 0.0037, 0.0035, 0.0888], ["Ge", 0.2478, 0.25, 0.0935], ["Ge", 0.9988, 0.498, 0.0908], ["Ge", 0.25, 0.7507, 0.0925], ["Ge", 0.5019, 0.0002, 0.0919], ["Ge", 0.7537, 0.2506, 0.0891], ["Ge", 0.5052, 0.4981, 0.0949], ["Ge", 0.7471, 0.7535, 0.0921], ["Ge", 0.1251, 0.3706, 0.0449], ["Ge", 0.3809, 0.1326, 0.049], ["Ge", 0.141, 0.8804, 0.043], ["Ge", 0.3809, 0.6232, 0.0516], ["Ge", 0.6326, 0.3877, 0.0457], ["Ge", 0.8834, 0.1352, 0.0386], ["Ge", 0.6286, 0.8836, 0.0433], ["Ge", 0.8722, 0.627, 0.0467], ["Ge", 0.0391, 0.2332, 0.9884], ["Ge", 0.2597, 0.0251, 0.9964], ["Ge", 0.9863, 0.7692, 0.0056], ["Ge", 0.2779, 0.4795, 0.0071], ["Ge", 0.4853, 0.2793, 0.0053], ["Ge", 0.7757, 0.9874, 0.9945], ["Ge", 0.5104, 0.7348, 0.0041], ["Ge", 0.7267, 0.536, 0.996], ["O", 0.6731, 0.4707, 0.6536], ["Ti", 0.1482, 0.1628, 0.7084], ["O", 0.1055, 0.0249, 0.7943], ["O", 0.0965, 0.8337, 0.8482], ["Ti", 0.2068, 0.5583, 0.9044], ["Ti", 0.9313, 0.3698, 0.7378], ["O", 0.8773, 0.131, 0.6689], ["O", 0.3273, 0.2307, 0.6243], ["O", 0.2485, 0.618, 0.8011], ["Ti", 0.3961, 0.0045, 0.5496], ["O", 0.6943, 0.7036, 0.6939], ["O", 0.7767, 0.2755, 0.5142], ["O", 0.7454, 0.4713, 0.8497], ["O", 0.6083, 0.6317, 0.9789], ["O", 0.4485, 0.4489, 0.8205], ["O", 0.0646, 0.7898, 0.7667], ["Ti", 0.0049, 0.7889, 0.9028], ["Ti", 0.4069, 0.3125, 0.5528], ["O", 0.1753, 0.7836, 0.6181], ["O", 0.9141, 0.8089, 0.7049], ["O", 0.8964, 0.8975, 0.4776], ["O", 0.247, 0.3122, 0.7072], ["O", 0.0264, 0.8874, 0.5539], ["Ti", 0.3818, 0.0502, 0.8895], ["Ti", 0.4156, 0.5918, 0.8333], ["O", 0.2458, 0.7782, 0.5222], ["Ti", 0.7208, 0.9598, 0.7742], ["Ti", 0.7322, 0.9301, 0.8893], ["O", 0.6076, 0.2914, 0.803], ["O", 0.9461, 0.3612, 0.6802], ["O", 0.5637, 0.3989, 0.9042], ["O", 0.4602, 0.7431, 0.7126], ["O", 0.2122, 0.1085, 0.8752], ["Ti", 0.9722, 0.1373, 0.7988], ["Ti", 0.6528, 0.3331, 0.6279], ["O", 0.8534, 0.8226, 0.8889], ["O", 0.562, 0.9035, 0.7655], ["O", 0.2126, 0.5523, 0.963], ["O", 0.3962, 0.9702, 0.4911], ["O", 0.6109, 0.8366, 0.902], ["O", 0.436, 0.4252, 0.6621], ["Ti", 0.6673, 0.6216, 0.5444], ["Ti", 0.2229, 0.4354, 0.7496], ["O", 0.6049, 0.5639, 0.4942], ["Ti", 0.5888, 0.7332, 0.7464], ["O", 0.7605, 0.7906, 0.7727], ["O", 0.6368, 0.0412, 0.6242], ["O", 0.7506, 0.3731, 0.729], ["O", 0.7276, 0.7623, 0.5203], ["Ti", 0.093, 0.9956, 0.8617], ["O", 0.2261, 0.7889, 0.7072], ["O", 0.9816, 0.3889, 0.5948], ["Ti", 0.4384, 0.5231, 0.6104], ["Ti", 0.1018, 0.6918, 0.8175], ["O", 0.4492, 0.1508, 0.55], ["O", 0.4193, 0.2325, 0.8679], ["O", 0.4636, 0.2931, 0.7394], ["Ti", 0.6665, 0.9323, 0.583], ["O", 0.9495, 0.06, 0.8508], ["O", 0.3826, 0.8942, 0.8741], ["O", 0.7763, 0.5079, 0.5593], ["O", 0.8767, 0.0257, 0.7597], ["Ti", 0.7214, 0.5386, 0.7074], ["O", 0.6634, 0.1188, 0.7435], ["O", 0.2332, 0.2432, 0.5366], ["O", 0.8712, 0.8652, 0.9898], ["O", 0.1126, 0.1946, 0.651], ["O", 0.0681, 0.4494, 0.7546], ["Ti", 0.4201, 0.2818, 0.8086], ["Ti", 0.9937, 0.544, 0.6175], ["O", 0.7967, 0.0007, 0.5565], ["O", 0.335, 0.037, 0.9464], ["O", 0.5462, 0.6132, 0.5802], ["O", 0.5416, 0.3592, 0.5859], ["Ti", 0.1966, 0.1669, 0.5949], ["O", 0.7536, 0.0192, 0.9391], ["O", 0.0106, 0.1398, 0.5862], ["Ti", 0.6255, 0.2719, 0.7422], ["O", 0.0315, 0.2219, 0.7436], ["O", 0.2651, 0.0652, 0.7281], ["O", 0.8611, 0.2726, 0.7923], ["O", 0.4272, 0.7802, 0.9585], ["O", 0.7933, 0.2812, 0.6053], ["O", 0.0836, 0.6363, 0.8788], ["O", 0.9579, 0.6387, 0.807], ["Ti", 0.8076, 0.7697, 0.6561], ["O", 0.0598, 0.9351, 0.9163], ["O", 0.3756, 0.3748, 0.9826], ["O", 0.6188, 0.1108, 0.4802], ["Ti", 0.143, 0.2653, 0.8813], ["Ti", 0.3328, 0.7109, 0.7479], ["Ti", 0.6552, 0.5186, 0.8961], ["Ti", 0.9015, 0.7147, 0.7569], ["O", 0.1136, 0.6229, 0.4819], ["O", 0.8708, 0.6318, 0.6399], ["O", 0.6183, 0.5677, 0.7493], ["O", 0.0237, 0.7114, 0.9547], ["O", 0.0662, 0.003, 0.7057], ["O", 0.5598, 0.214, 0.9617], ["O", 0.5448, 0.6339, 0.8734], ["O", 0.5389, 0.0666, 0.8941], ["Ti", 0.936, 0.9913, 0.5831], ["Ti", 0.2226, 0.6819, 0.6611], ["O", 0.7318, 0.9445, 0.6986], ["O", 0.7205, 0.2313, 0.8795], ["O", 0.4235, 0.1095, 0.7952], ["O", 0.308, 0.8776, 0.7735], ["O", 0.516, 0.9107, 0.564], ["O", 0.3563, 0.6396, 0.6344], ["Ti", 0.9432, 0.2437, 0.635], ["O", 0.0538, 0.2664, 0.9323], ["O", 0.7193, 0.9846, 0.831], ["O", 0.1107, 0.5663, 0.6553], ["O", 0.4743, 0.0286, 0.6981], ["Ti", 0.5689, 0.228, 0.9026], ["Ti", 0.3972, 0.2879, 0.6789], ["Ti", 0.8993, 0.985, 0.6973], ["O", 0.2859, 0.5684, 0.7207], ["O", 0.3322, 0.6468, 0.8852], ["Ti", 0.1242, 0.7655, 0.5636], ["O", 0.4646, 0.6949, 0.7906], ["O", 0.5891, 0.2371, 0.6734], ["O", 0.7089, 0.7967, 0.6091], ["O", 0.1278, 0.1066, 0.9923], ["Ti", 0.1573, 0.9223, 0.7486], ["O", 0.2748, 0.3335, 0.793], ["O", 0.9573, 0.4337, 0.5061], ["Ti", 0.6204, 0.0607, 0.6825], ["Ti", 0.4172, 0.9979, 0.7558], ["O", 0.7658, 0.5061, 0.9418], ["O", 0.8712, 0.5657, 0.732], ["Ti", 0.7468, 0.3198, 0.8326], ["O", 0.2133, 0.4117, 0.8832], ["Ti", 0.4637, 0.7745, 0.9008], ["O", 0.3371, 0.4498, 0.5749], ["O", 0.0548, 0.255, 0.8354], ["O", 0.2511, 0.0266, 0.582], ["Ti", 0.8609, 0.3782, 0.5489], ["O", 0.4361, 0.3683, 0.498], ["O", 0.9004, 0.9175, 0.6352], ["O", 0.0899, 0.0952, 0.4874], ["O", 0.039, 0.6298, 0.5714]]}, "structure_after_r2scan": {"lattice_angstrom": [[11.361, 0.0, 0.0], [0.0, 11.361, 0.0], [0.0, 0.0, 30.607]], "sites_fractional": [["Ge", 0.9986, 0.9959, 0.4526], ["Ge", 0.1963, 0.2078, 0.4765], ["Ge", 0.0116, 0.5171, 0.4604], ["Ge", 0.2246, 0.7264, 0.4659], ["Ge", 0.5072, 0.0248, 0.4527], ["Ge", 0.7238, 0.2175, 0.4635], ["Ge", 0.5019, 0.4778, 0.4619], ["Ge", 0.7785, 0.7947, 0.4669], ["Ge", 0.1221, 0.3671, 0.4222], ["Ge", 0.3579, 0.1402, 0.4189], ["Ge", 0.1323, 0.868, 0.415], ["Ge", 0.3731, 0.617, 0.4225], ["Ge", 0.6277, 0.3646, 0.4155], ["Ge", 0.8692, 0.1261, 0.4146], ["Ge", 0.6251, 0.8752, 0.4176], ["Ge", 0.8675, 0.6335, 0.4207], ["Ge", 0.999, 0.2512, 0.3713], ["Ge", 0.2522, 0.0014, 0.3709], ["Ge", 0.9978, 0.7473, 0.3711], ["Ge", 0.2494, 0.4938, 0.3735], ["Ge", 0.4942, 0.2504, 0.3701], ["Ge", 0.7472, 0.9978, 0.3696], ["Ge", 0.4978, 0.745, 0.3734], ["Ge", 0.7505, 0.5011, 0.3723], ["Ge", 0.125, 0.125, 0.3248], ["Ge", 0.375, 0.375, 0.3248], ["Ge", 0.125, 0.625, 0.3248], ["Ge", 0.375, 0.875, 0.3248], ["Ge", 0.625, 0.125, 0.3248], ["Ge", 0.875, 0.375, 0.3248], ["Ge", 0.625, 0.625, 0.3248], ["Ge", 0.875, 0.875, 0.3248], ["Ge", 0.0, 0.0, 0.2784], ["Ge", 0.25, 0.25, 0.2784], ["Ge", 0.0, 0.5, 0.2784], ["Ge", 0.25, 0.75, 0.2784], ["Ge", 0.5, 0.0, 0.2784], ["Ge", 0.75, 0.25, 0.2784], ["Ge", 0.5, 0.5, 0.2784], ["Ge", 0.75, 0.75, 0.2784], ["Ge", 0.125, 0.375, 0.232], ["Ge", 0.375, 0.125, 0.232], ["Ge", 0.125, 0.875, 0.232], ["Ge", 0.375, 0.625, 0.232], ["Ge", 0.625, 0.375, 0.232], ["Ge", 0.875, 0.125, 0.232], ["Ge", 0.625, 0.875, 0.232], ["Ge", 0.875, 0.625, 0.232], ["Ge", 0.0, 0.25, 0.1856], ["Ge", 0.25, 0.0, 0.1856], ["Ge", 0.0, 0.75, 0.1856], ["Ge", 0.25, 0.5, 0.1856], ["Ge", 0.5, 0.25, 0.1856], ["Ge", 0.75, 0.0, 0.1856], ["Ge", 0.5, 0.75, 0.1856], ["Ge", 0.75, 0.5, 0.1856], ["Ge", 0.125, 0.125, 0.1392], ["Ge", 0.375, 0.375, 0.1392], ["Ge", 0.125, 0.625, 0.1392], ["Ge", 0.375, 0.875, 0.1392], ["Ge", 0.625, 0.125, 0.1392], ["Ge", 0.875, 0.375, 0.1392], ["Ge", 0.625, 0.625, 0.1392], ["Ge", 0.875, 0.875, 0.1392], ["Ge", 0.0033, 0.0036, 0.0892], ["Ge", 0.2473, 0.2494, 0.0938], ["Ge", 0.9987, 0.497, 0.0915], ["Ge", 0.2495, 0.7502, 0.0934], ["Ge", 0.5021, 0.0003, 0.0929], ["Ge", 0.7537, 0.2506, 0.0895], ["Ge", 0.5051, 0.4975, 0.095], ["Ge", 0.7468, 0.7528, 0.0921], ["Ge", 0.1232, 0.3692, 0.0451], ["Ge", 0.3805, 0.131, 0.0496], ["Ge", 0.1385, 0.8781, 0.0438], ["Ge", 0.3772, 0.6209, 0.0519], ["Ge", 0.6312, 0.3848, 0.0452], ["Ge", 0.8807, 0.1321, 0.0384], ["Ge", 0.6257, 0.8829, 0.0437], ["Ge", 0.8717, 0.6242, 0.0468], ["Ge", 0.0372, 0.2293, 0.9898], ["Ge", 0.2573, 0.0224, 0.9993], ["Ge", 0.9847, 0.768, 0.007], ["Ge", 0.2767, 0.4754, 0.0077], ["Ge", 0.4833, 0.2762, 0.0055], ["Ge", 0.7737, 0.982, 0.9955], ["Ge", 0.5083, 0.733, 0.0066], ["Ge", 0.7245, 0.5347, 0.9966], ["O", 0.6718, 0.4608, 0.6525], ["Ti", 0.1436, 0.142, 0.7055], ["O", 0.1071, 0.0162, 0.7952], ["O", 0.0876, 0.8304, 0.8498], ["Ti", 0.2023, 0.5504, 0.9052], ["Ti", 0.9335, 0.355, 0.7365], ["O", 0.8777, 0.1167, 0.6665], ["O", 0.3269, 0.2187, 0.6219], ["O", 0.2488, 0.6309, 0.8058], ["Ti", 0.3967, 0.9987, 0.5468], ["O", 0.6957, 0.6918, 0.693], ["O", 0.7776, 0.2726, 0.5132], ["O", 0.7462, 0.4597, 0.8487], ["O", 0.6073, 0.632, 0.982], ["O", 0.4387, 0.4392, 0.8208], ["O", 0.0598, 0.7842, 0.7679], ["Ti", 0.0008, 0.7864, 0.9046], ["Ti", 0.4061, 0.307, 0.5494], ["O", 0.1787, 0.7908, 0.6148], ["O", 0.9118, 0.797, 0.7036], ["O", 0.8936, 0.8969, 0.477], ["O", 0.2475, 0.288, 0.704], ["O", 0.0239, 0.8797, 0.551], ["Ti", 0.377, 0.0385, 0.8924], ["Ti", 0.4133, 0.5835, 0.8342], ["O", 0.2473, 0.7755, 0.5204], ["Ti", 0.7194, 0.9468, 0.7739], ["Ti", 0.7254, 0.9224, 0.8902], ["O", 0.6057, 0.2845, 0.8014], ["O", 0.9507, 0.3443, 0.679], ["O", 0.5631, 0.3884, 0.9032], ["O", 0.458, 0.7261, 0.7118], ["O", 0.2103, 0.1027, 0.8781], ["Ti", 0.9679, 0.1259, 0.7976], ["Ti", 0.6502, 0.3252, 0.6259], ["O", 0.8483, 0.8165, 0.8907], ["O", 0.5614, 0.8923, 0.7621], ["O", 0.2073, 0.5451, 0.9634], ["O", 0.3986, 0.9648, 0.4892], ["O", 0.6068, 0.827, 0.9036], ["O", 0.435, 0.4111, 0.6598], ["Ti", 0.664, 0.6177, 0.5429], ["Ti", 0.2227, 0.4016, 0.7476], ["O", 0.604, 0.5616, 0.4927], ["Ti", 0.5862, 0.7199, 0.745], ["O", 0.7603, 0.7805, 0.7724], ["O", 0.6373, 0.0248, 0.6234], ["O", 0.7522, 0.3607, 0.7273], ["O", 0.7241, 0.7607, 0.5201], ["Ti", 0.0876, 0.9917, 0.8629], ["O", 0.2216, 0.7612, 0.7085], ["O", 0.9816, 0.3821, 0.5936], ["Ti", 0.4357, 0.5128, 0.609], ["Ti", 0.0971, 0.6877, 0.8191], ["O", 0.4489, 0.1459, 0.5477], ["O", 0.4214, 0.2217, 0.8669], ["O", 0.4627, 0.283, 0.7372], ["Ti", 0.6658, 0.9173, 0.5815], ["O", 0.943, 0.0483, 0.8498], ["O", 0.3763, 0.8834, 0.8767], ["O", 0.7731, 0.504, 0.5582], ["O", 0.8746, 0.0151, 0.7596], ["Ti", 0.7225, 0.5271, 0.7066], ["O", 0.6619, 0.1096, 0.7422], ["O", 0.2324, 0.2396, 0.5342], ["O", 0.8707, 0.8625, 0.9898], ["O", 0.1129, 0.1773, 0.6484], ["O", 0.0674, 0.4333, 0.7537], ["Ti", 0.4211, 0.2686, 0.8083], ["Ti", 0.001, 0.5363, 0.6155], ["O", 0.7952, 0.991, 0.5562], ["O", 0.3362, 0.0254, 0.9495], ["O", 0.5425, 0.6044, 0.5789], ["O", 0.5392, 0.3531, 0.5838], ["Ti", 0.1973, 0.1591, 0.5917], ["O", 0.7475, 0.0119, 0.9399], ["O", 0.0055, 0.1313, 0.5841], ["Ti", 0.6242, 0.2625, 0.7404], ["O", 0.0326, 0.2063, 0.7428], ["O", 0.2626, 0.0481, 0.7271], ["O", 0.8607, 0.2605, 0.7916], ["O", 0.4241, 0.773, 0.9601], ["O", 0.7921, 0.2739, 0.6048], ["O", 0.0804, 0.6327, 0.8802], ["O", 0.9559, 0.6268, 0.8062], ["Ti", 0.8083, 0.7554, 0.6543], ["O", 0.0547, 0.9336, 0.9177], ["O", 0.3734, 0.3711, 0.9828], ["O", 0.6201, 0.1081, 0.4796], ["Ti", 0.1359, 0.2574, 0.8831], ["Ti", 0.3316, 0.6894, 0.7485], ["Ti", 0.6542, 0.5082, 0.8946], ["Ti", 0.9006, 0.7032, 0.7565], ["O", 0.1096, 0.6265, 0.481], ["O", 0.876, 0.6198, 0.638], ["O", 0.6195, 0.5547, 0.7485], ["O", 0.0255, 0.71, 0.9563], ["O", 0.0638, 0.9865, 0.7061], ["O", 0.5548, 0.208, 0.9614], ["O", 0.5434, 0.6237, 0.8742], ["O", 0.5348, 0.0545, 0.8954], ["Ti", 0.9343, 0.9816, 0.582], ["Ti", 0.2177, 0.684, 0.6559], ["O", 0.7315, 0.9348, 0.6984], ["O", 0.7175, 0.2167, 0.8777], ["O", 0.4253, 0.0989, 0.7927], ["O", 0.3092, 0.8663, 0.7722], ["O", 0.5157, 0.9028, 0.5621], ["O", 0.3537, 0.6285, 0.6355], ["Ti", 0.9403, 0.2327, 0.6325], ["O", 0.0425, 0.2631, 0.9331], ["O", 0.7131, 0.9717, 0.8307], ["O", 0.1156, 0.5589, 0.6549], ["O", 0.4713, 0.0226, 0.6957], ["Ti", 0.5668, 0.2169, 0.9023], ["Ti", 0.4003, 0.2718, 0.6761], ["Ti", 0.8968, 0.971, 0.6958], ["O", 0.3011, 0.5356, 0.7316], ["O", 0.3326, 0.6345, 0.888], ["Ti", 0.1257, 0.762, 0.5605], ["O", 0.4677, 0.682, 0.7903], ["O", 0.5892, 0.2258, 0.6709], ["O", 0.7063, 0.7814, 0.6081], ["O", 0.1308, 0.1068, 0.9897], ["Ti", 0.1581, 0.9126, 0.751], ["O", 0.272, 0.3091, 0.7929], ["O", 0.9582, 0.4364, 0.5055], ["Ti", 0.6195, 0.0498, 0.6813], ["Ti", 0.4161, 0.9868, 0.7536], ["O", 0.7588, 0.5037, 0.9419], ["O", 0.8722, 0.5555, 0.7308], ["Ti", 0.7446, 0.3084, 0.8317], ["O", 0.2075, 0.4032, 0.8835], ["Ti", 0.4592, 0.7629, 0.9029], ["O", 0.3336, 0.4414, 0.5739], ["O", 0.0518, 0.2415, 0.8363], ["O", 0.2501, 0.0193, 0.5782], ["Ti", 0.8615, 0.3771, 0.5466], ["O", 0.4354, 0.3672, 0.4958], ["O", 0.9003, 0.9033, 0.6339], ["O", 0.0897, 0.0939, 0.4858], ["O", 0.0453, 0.6239, 0.5698]]}, "definitions": "The barrier for holes is the channel's valence edge less the insulator's, and that for electrons is the insulator's conduction edge less the channel's. By our own rule, the glass's valence edge passes over one filled level for every 20 anions, which in oxides usually puts it 0.2 to 0.7 eV under the highest, and with nitrogen can put it further. Its conduction edge passes over up to as many empty levels that are spread over fewer than ten atoms.", "run_times": ["r²SCAN and HSE06 on the channel's crystal in our DFT code (8 atoms): 44 s on 16 vCPUs (Intel Xeon).", "melt, quench and vibrations of the glass with PET-MAD, 6 runs (105 atoms): 1,273 to 3,228 s each on 4 vCPUs (AMD EPYC, Intel Xeon).", "r²SCAN relaxation of the glass in our DFT code, 6 runs (105 atoms): 143 to 1,404 s each on 16 vCPUs (AMD EPYC, Intel Xeon).", "levels of the glass in our DFT code, once with HSE06 and twice with dielectric-dependent PBE0, 6 runs (105 atoms): 282 to 732 s each on 16 vCPUs (AMD EPYC).", "melt and quench of the insulator on the channel with PET-MAD, 10 runs (230 atoms): 546 to 1,151 s each on 16 vCPUs (AMD EPYC, Intel Xeon).", "r²SCAN relaxation of the stack in our DFT code, 10 runs (230 atoms): 224 to 449 s each on 16 vCPUs (AMD EPYC, Intel Xeon)."]}